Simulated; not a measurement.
{"formula": "Pd2NiGa", "space_group": "Fmmm", "property": "relaxed structure and formation energy", "method": {"name": "r²SCAN", "program": "dft", "known_error": "On magnetic metals in our tests, it missed measured formation enthalpies by 0.08 eV per atom and volumes by 2% on average. Its competing phases and elements may have used any of our builds. Put on one zero, their energies agreed within 0.13 meV per atom in nine of ten, but about one magnetic run in fifty ended in another state."}, "notes": ["A learned potential took the relaxation's first steps, and DFT finished it. No distortion of lower symmetry was looked for, except any that an order of spins or orbitals brings, so the crystal may be unstable against one.", "The hull is built from a list of measured and predicted phases of these elements, in the same method. Most of those were relaxed by a learned potential and then loosely by DFT, which in a few left the potential's cell as it was.", "In our tests the cohesive energies of 22 transition metals missed by 0.4 eV per atom on average, and a compound carries its elements' errors in proportion.", "The states at the Fermi level are averaged over about 0.1 eV.", "A label such as Pd1 counts that element's sites, in the structure's order.", "The formation energy is relative to fcc Pd (ferromagnetic in r²SCAN, unlike the real metal; the moments lower that metal by about 10 meV per Pd atom), ferromagnetic fcc Ni and α-Ga.", "Our list of phases has no other structure of this formula, so none was compared.", "r²SCAN can give a metal moments that are too large, or that the real one lacks, and can choose the wrong order."], "caution": "Some of these results are doubtful; see the notes after them.", "structure": {"cell": {"a": 6.947, "b": 7.797, "c": 7.978}, "sites": [["Pd", "8f", 0.25, 0.25, 0.25], ["Pd", "8g", 0.2048, 0, 0], ["Ni", "8h", 0, 0.2831, 0], ["Ga", "8i", 0, 0, 0.2727]], "relaxed_in": "r²SCAN", "before_relaxation": {"source": "a calculated one from the Alexandria database", "space_group": "Fmmm", "cell": {"a": 7.013, "b": 7.925, "c": 8.041}, "sites": [["Pd", "8f", 0.25, 0.25, 0.25], ["Pd", "8g", 0.2037, 0, 0], ["Ni", "8h", 0, 0.2833, 0], ["Ga", "8i", 0, 0, 0.2741]]}}, "values": {"formation_energy_eV_per_atom": -0.389, "energy_above_hull_meV_per_atom": 94, "cohesive_energy_eV_per_atom": 4.31, "band_gap_eV": 0.0, "states_at_fermi_level_per_eV_per_atom": 0.54, "unenhanced_sommerfeld_coefficient_mJ_per_K2_per_mol_of_atoms": 1.26, "density_g_per_cm3": 10.49, "volume_Å3_per_atom": 13.5, "magnetic_order": "antiferromagnetic", "kind_of_order_is_decided_in_this_method": false, "net_moment_μB_per_formula_unit": 0.0, "dimensions_of_bonding": 3, "is_polar": false, "nearest_neighbours_Å": {"Ni–Ga": 2.48, "Pd–Ga": 2.6}, "neighbours": {"Pd1": "4 Ga at 2.62 Å, 4 Ni at 2.66 Å and 4 Pd at 2.81 Å [distorted cuboctahedron]", "Pd2": "4 Ga (2 at 2.60 and 2 at 2.74 Å), 4 Ni (2 at 2.63 and 2 at 2.66 Å) and 5 Pd (4 at 2.81 and 1 at 2.85 Å)", "Ni": "2 Ga at 2.48 Å and 8 Pd (2 at 2.63 and 6 at 2.66 Å)", "Ga": "2 Ni at 2.48 Å and 8 Pd (2 at 2.60, 4 at 2.62 and 2 at 2.74 Å)"}, "shortest_distances_of_other_pairs_Å": {"Ni–Ni": 3.38, "Ga–Ga": 3.49}, "lowest_mixture_of_other_formulas": [{"formula": "Pd2Ga", "space_group": "Pnma", "share_of_atoms": 0.75, "formation_energy_eV_per_atom": -0.645, "structure_is_from": "the Materials Project"}, {"formula": "Ni", "share_of_atoms": 0.25}], "energy_above_that_mixture_meV_per_atom": 94}, "notes_on_the_results": {"notes": ["The magnetic order is undecided, since the lowest states are too close to rank with confidence."]}, "run_times": {"relaxation_and_ground_state": ["The learned potential PET-OMat, first guess at the structure, which DFT may not use (8 atoms): 11 s on 4 vCPUs (AMD EPYC).", "r²SCAN single point, 9 runs (8 atoms): from 7 s (7×7×7 k-mesh, light settings) to 39 s (7×7×7 k-mesh, spin-polarised, light settings) on 4 vCPUs, summing to 2.6 min.", "r²SCAN single point, 12 runs (spin-polarised): from 10 s (16 atoms, 150 k-points, light settings) to 51 s (16 atoms, 256 k-points, light settings) on 16 vCPUs, summing to 4.6 min.", "r²SCAN relaxation, 2 runs (spin-polarised): 11 s (8 atoms, 7×7×7 k-mesh, 6 steps) and 51 s (16 atoms, 500 k-points, 5 steps) on 16 vCPUs (AMD EPYC).", "r²SCAN single point (16 atoms, 150 k-points, spin-polarised, light settings): 35 s on 16 vCPUs (AMD EPYC).", "r²SCAN single point with band energies (16 atoms, 500 k-points, bands at 199 k-points, spin-polarised): 46 s on 16 vCPUs (AMD EPYC).", "Together these used 2.1 vCPU-hours."]}}